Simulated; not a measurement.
{"formula": "Y2RuPt3Al4", "space_group": "P-4m2", "property": "relaxed structure and formation energy", "method": {"name": "r²SCAN", "program": "dft", "known_error": "On alloys and other crystals with few anions or none in our tests, it missed measured formation enthalpies by 0.05 eV per atom and volumes by 1.5% on average. Its competing phases and elements may have used any of our builds. Put on one zero, their energies agreed within 0.13 meV per atom in nine of ten, but about one magnetic run in fifty ended in another state."}, "notes": ["A learned potential took the relaxation's first steps, and DFT finished it. No distortion of lower symmetry was looked for, except any that an order of spins or orbitals brings, so the crystal may be unstable against one.", "The values with spin–orbit coupling rest on a further run, with no atom moved. All the others leave it out.", "The hull is built from a list of measured and predicted phases of these elements, in the same method. Most of those were relaxed by a learned potential and then loosely by DFT, which in a few left the potential's cell as it was.", "In our tests the cohesive energies of 22 transition metals missed by 0.4 eV per atom on average, and a compound carries its elements' errors in proportion.", "The states at the Fermi level are averaged over about 0.1 eV.", "A label such as Pt1 counts that element's sites, in the structure's order.", "The formation energy is relative to hcp Y (ferromagnetic in r²SCAN, unlike the real metal; the moments lower that metal by about 40 meV per Y atom), hcp Ru, fcc Pt and fcc Al.", "Our list of phases has no other structure of this formula, so none was compared."], "values": {"formation_energy_eV_per_atom": -1.095, "energy_above_hull_meV_per_atom": 53, "cohesive_energy_eV_per_atom": 5.69, "band_gap_eV": 0.0, "states_at_fermi_level_per_eV_per_atom": 0.49, "unenhanced_sommerfeld_coefficient_mJ_per_K2_per_mol_of_atoms": 1.15, "density_g_per_cm3": 8.89, "volume_Å3_per_atom": 18.15, "magnetic_order": "none", "formation_energy_with_spin_orbit_eV_per_atom": -1.087, "band_gap_with_spin_orbit_eV": 0.0, "states_at_fermi_level_with_spin_orbit_per_eV_per_atom": 0.46, "dimensions_of_bonding": 3, "is_polar": false, "nearest_neighbours_Å": {"Pt–Al": 2.44, "Ru–Al": 2.46, "Y–Ru": 3.18}, "neighbours": {"Y": "2 Ru at 3.18 Å, 6 Pt (2 at 3.18 and 4 at 3.29 Å) and 8 Al (4 at 3.22 and 4 at 3.39 Å)", "Ru": "4 Al at 2.46 Å, 4 Pt at 3.02 Å and 4 Y at 3.18 Å [distorted cuboctahedron]", "Pt1": "4 Al at 2.46 Å, 4 Ru at 3.02 Å and 4 Y at 3.18 Å [distorted cuboctahedron]", "Pt2": "5 Al (1 at 2.44 and 4 at 2.51 Å) and 4 Y at 3.29 Å", "Al1 and Al2": "4 Pt at 2.51 Å, 4 Al at 3.02 Å and 4 Y at 3.39 Å [distorted cuboctahedron]", "Al3": "3 Pt (1 at 2.44 and 2 at 2.46 Å), 2 Ru at 2.46 Å and 4 Y at 3.22 Å"}, "lowest_mixture_of_other_formulas": [{"formula": "YPtAl", "space_group": "Pnma", "share_of_atoms": 0.6, "formation_energy_eV_per_atom": -1.241, "structure_is_from": "the Materials Project"}, {"formula": "RuPtAl2", "space_group": "P4/mmm", "share_of_atoms": 0.4, "formation_energy_eV_per_atom": -1.01, "structure_is_from": "OQMD"}], "energy_above_that_mixture_meV_per_atom": 53}, "structure": {"cell": {"a": 4.265, "c": 9.981}, "sites": [["Y", "2g", 0, 0.5, 0.236], ["Ru", "1a", 0, 0, 0], ["Pt", "1b", 0.5, 0.5, 0], ["Pt", "2g", 0, 0.5, 0.633], ["Al", "1c", 0.5, 0.5, 0.5], ["Al", "1d", 0, 0, 0.5], ["Al", "2g", 0, 0.5, 0.8774]], "relaxed_in": "r²SCAN", "before_relaxation": {"source": "a calculated one from the Alexandria database", "space_group": "P-4m2", "cell": {"a": 4.281, "c": 10.066}, "sites": [["Y", "2g", 0, 0.5, 0.2366], ["Ru", "1a", 0, 0, 0], ["Pt", "1b", 0.5, 0.5, 0], ["Pt", "2g", 0, 0.5, 0.6332], ["Al", "1c", 0.5, 0.5, 0.5], ["Al", "1d", 0, 0, 0.5], ["Al", "2g", 0, 0.5, 0.8769]]}}, "notes_on_the_results": {"notes": ["No lower state came from starting with parallel or opposed spins."]}, "run_times": {"relaxation_and_ground_state": ["The learned potential PET-MAD, first guess at the structure, which DFT may not use (10 atoms): 13 s on 4 vCPUs (AMD EPYC).", "r²SCAN single point, 8 runs (10 atoms): from 10 s (192 k-points, light settings) to 26 s (192 k-points, spin-polarised, light settings) on 4 vCPUs (AMD EPYC), summing to 2.2 min.", "r²SCAN single point, 4 runs (20 atoms, spin-polarised, light settings): from 15 s (98 k-points) to 24 s (96 k-points) on 16 vCPUs (AMD EPYC), summing to 73 s.", "r²SCAN relaxation, 2 runs (10 atoms): 8 s (216 k-points, 5 steps) and 10 s (486 k-points, 4 steps) on 16 vCPUs (AMD EPYC).", "r²SCAN single point with band energies (10 atoms, 256 k-points, bands at 126 k-points): 13 s on 16 vCPUs (AMD EPYC).", "r²SCAN single point with density of states (10 atoms, 147 k-points, 1,176-point k-mesh for the density of states): 20 s on 4 vCPUs (AMD EPYC).", "r²SCAN+SOC single point with density of states (10 atoms, 147 k-points, 1,176-point k-mesh for the density of states): 31 s on 16 vCPUs (AMD EPYC).", "Together these used 47 vCPU-minutes."]}}